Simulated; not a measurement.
{"formula": "Ca11Zn4In9", "space_group": "Cmmm", "property": "electric field gradients and quadrupole couplings", "method": {"name": "r²SCAN", "program": "dft", "known_error": "In our tests on 74 crystals, 83 quadrupole couplings of various elements lay typically 10% from the measured ones, and within 25% four times in five, though small ones can be far off."}, "notes": ["Spin–orbit coupling is left out, which can move the gradients at and beside In. In our tests it moved some heavy elements' by next to nothing, and Bi's in Bi₂Se₃ by over half."], "caution": "Some of these results are doubtful; see the notes after them.", "values": {"sites": null}, "structure": {"cell": {"a": 14.952, "b": 22.472, "c": 3.757}, "sites": [["Ca", "2a", 0, 0, 0], ["Ca", "4g", 0.306, 0, 0], ["Ca", "4i", 0, 0.1619, 0], ["Ca", "4i", 0, 0.3738, 0], ["Ca", "8p", 0.2348, 0.1747, 0], ["Zn", "8q", 0.1542, 0.3978, 0.5], ["In", "2c", 0.5, 0, 0.5], ["In", "8q", 0.1019, 0.269, 0.5], ["In", "8q", 0.1491, 0.0702, 0.5]], "relaxed_in": "r²SCAN", "starting_structure": "a calculated one from the Alexandria database"}, "ground_state": {"method": "r²SCAN", "program": "dft", "energy_above_hull_meV_per_atom": 38, "magnetic_order": "none"}, "notes_on_the_results": {"notes": ["The gradients are for atoms at rest. Vzz is the tensor's principal value of largest size, in 10²¹ V/m², and η its asymmetry. C_Q is the size of eQVzz/h, for ¹¹⁵In, which has spin 9/2 and Q = +772 mb (Stone, IAEA, INDC(NDS)-0833, 2021). A site's number counts its element's sites in the structure's order. None is given as a value, since a gradient at In didn't settle.", "The gradient at In1 didn't settle, since its Vzz of about +4.78 changes by 1.40 on a coarser mesh of k-points.", "At In2, Vzz = +9.72 along c and η = 0.08, so ¹¹⁵In has C_Q = 181 MHz and its highest NQR line at 30.2 MHz.", "At In3, Vzz = +7.42 along c and η = 0.29, so ¹¹⁵In has C_Q = 139 MHz and its highest NQR line at 22.9 MHz.", "By Löwdin's projections, In2's p orbital along the axis of Vzz holds 0.74 electrons, and the two across it 0.92 each on average; In3's p orbital along the axis of Vzz holds 0.75 electrons, and the two across it 0.90 each on average. These counts move charge from anions to cations, so they compare only between sites with like neighbours, and to about 0.03 electron. In our tests an imbalance of under 0.2 electron followed the gradient poorly.", "Vzz at other sites: Ca1 +1.24, Ca2 −1.43, Ca3 −0.74, Ca4 −1.24 (with η = 0.84, so of unsure sign), Ca5 +0.81, Zn −2.54.", "At another element's site that isn't called unsure, a coarser mesh of k-points may change the gradient by up to a quarter, or by 0.04 × 10²¹ V/m² where it is small."]}, "run_times": {"this_property": ["r²SCAN single point with electric field gradients, 2 runs (24 atoms): 35 s (168 k-points) and 36 s (288 k-points) on 16 vCPUs (Intel Xeon).", "r²SCAN single point (24 atoms, 168 k-points): 41 s on 16 vCPUs (Intel Xeon).", "Together these used 30 vCPU-minutes."]}}